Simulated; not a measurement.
{"formula": "FeZr2F11", "space_group": "Ibam", "property": "relaxed structure and formation energy", "method": {"name": "r²SCAN+U (U = 2.5 eV on Fe)", "program": "dft", "known_error": "On oxides and halides with a U in our tests, it missed measured formation enthalpies by 0.03 eV per atom and volumes by 1% on average. Its competing phases and elements may have used any of our builds. Put on one zero, their energies agreed within 0.13 meV per atom in nine of ten, but about one magnetic run in fifty ended in another state."}, "notes": ["A learned potential took the relaxation's first steps, and DFT finished it. No distortion of lower symmetry was looked for, except any that an order of spins or orbitals brings, so the crystal may be unstable against one.", "The hull is built from a list of measured and predicted phases of these elements, in the same method. Most of those were relaxed by a learned potential and then loosely by DFT, which in a few left the potential's cell as it was.", "The energies of the metals with a U, and of O₂, F₂ and Cl₂, each have a shift that is fitted to measured formation enthalpies.", "In our tests on fluorides of Cr and Co, the method favoured the metal's higher valence by about 0.2 eV per metal atom, which bears on the energy above the hull.", "A label such as F1 counts that element's sites, in the structure's order.", "The formation energy is relative to Fe's fitted energy, ω-Zr (not its usual form) and F₂'s fitted energy.", "Our list of phases has no other structure of this formula, so none was compared.", "Its gap is called direct or indirect in the zone of the magnetic cell, which is twice as large as the crystal's primitive cell and folds its bands.", "In our tests on five chlorides and bromides, the gap in r²SCAN with a U was up to 1.5 eV too narrow. We have tested no fluoride, whose gap may be several eV too narrow.", "r²SCAN+U can choose the wrong magnetic order, or give one to a crystal that really has none."], "structure": {"cell": {"a": 7.813, "b": 9.629, "c": 10.128}, "sites": [["Fe", "4a", 0, 0, 0.25], ["Zr", "8j", 0.1264, 0.311, 0], ["F", "4d", 0.5, 0, 0], ["F", "8j", 0.1369, 0.7155, 0], ["F", "16k", 0.0801, 0.137, 0.131], ["F", "16k", 0.2354, 0.3995, 0.1527]], "relaxed_in": "r²SCAN+U (U = 2.5 eV on Fe)", "before_relaxation": {"source": "a calculated one from the Alexandria database", "space_group": "Ibam", "cell": {"a": 7.957, "b": 9.772, "c": 10.307}, "sites": [["Fe", "4a", 0, 0, 0.25], ["Zr", "8j", 0.1235, 0.3098, 0], ["F", "4d", 0.5, 0, 0], ["F", "8j", 0.1382, 0.7158, 0], ["F", "16k", 0.0788, 0.1343, 0.1307], ["F", "16k", 0.229, 0.3963, 0.1533]]}}, "values": {"formation_energy_eV_per_atom": -3.553, "energy_above_hull_meV_per_atom": 102, "band_gap_eV": 3.62, "gap_is_direct": true, "least_direct_gap_eV": 3.62, "density_g_per_cm3": 3.9, "volume_Å3_per_atom": 13.61, "magnetic_order": "antiferromagnetic", "kind_of_order_is_decided_in_this_method": true, "net_moment_μB_per_formula_unit": 0.0, "dimensions_of_bonding": 3, "is_polar": false, "nearest_neighbours_Å": {"Fe–F": 1.89, "Zr–F": 1.96}, "neighbours": {"Fe": "8 F (4 at 1.89 and 4 at 2.49 Å)", "Zr": "7 F (2 at 1.96, 3 at 2.07 and 2 at 2.17 Å)", "F1": "2 Zr at 2.07 Å (180° apart)", "F2": "2 Zr at 2.07 Å (161° apart)", "F3": "1 Fe at 1.89 Å and 1 Zr at 2.17 Å (Fe–F–Zr 170°)", "F4": "1 Zr at 1.96 Å and 1 Fe at 2.49 Å (Zr–F–Fe 147°)"}, "lowest_mixture_of_other_formulas": [{"formula": "ZrF4", "space_group": "P2_1/c", "share_of_atoms": 0.714, "formation_energy_eV_per_atom": -4.062, "structure_is_from": "the Materials Project"}, {"formula": "FeF3", "space_group": "R-3c", "share_of_atoms": 0.286, "formation_energy_eV_per_atom": -2.638, "structure_is_from": "the Materials Project"}], "energy_above_that_mixture_meV_per_atom": 102}, "notes_on_the_results": {"notes": ["Through its 8 F, Fe shares corners with 8 Zr. Through its 7 F, Zr shares corners with 4 Fe and 3 Zr.", "Occupations of the d shells' natural orbitals, out of 1 for each spin, with U = 2.5 eV on Fe: Fe, majority 0.99 × 5 and minority 0.19, 0.12, 0.10 × 2, 0.09."]}, "run_times": {"relaxation_and_ground_state": ["The learned potential PET-OMat, first guess at the structure, which DFT may not use (28 atoms): 9 s on 4 vCPUs (Intel Xeon).", "r²SCAN+U single point, 6 runs (28 atoms, spin-polarised): from 21 s (3×3×3 k-mesh) to 37 s (3×3×3 k-mesh, light settings) on 4 vCPUs, summing to 2.7 min.", "r²SCAN+U single point, 7 runs (spin-polarised): from 12 s (56 atoms, 12 k-points, light settings) to 33 s (56 atoms, 48 k-points) on 16 vCPUs, summing to 1.9 min.", "r²SCAN+U relaxation (28 atoms, 3×3×3 k-mesh, spin-polarised, 7 steps): 14 s on 16 vCPUs (AMD EPYC).", "r²SCAN+U single point (28 atoms, 3×3×3 k-mesh, light settings): 40 s on 4 vCPUs (Intel Xeon).", "r²SCAN+U single point with band energies, 2 runs (56 atoms, 48 k-points, spin-polarised): 49 s (bands at 20 k-points) and 77 s (bands at 47 k-points) on 16 vCPUs (AMD EPYC).", "Together these used 83 vCPU-minutes."]}}